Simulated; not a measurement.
{"formula": "C12H18AgN5O3S", "space_group": "Pmn2_1", "property": "electric field gradients and quadrupole couplings", "method": {"name": "r²SCAN+rVV10", "program": "dft", "known_error": "In our tests on 74 crystals, 83 quadrupole couplings of various elements lay typically 10% from the measured ones, and within 25% four times in five, though small ones can be far off."}, "notes": ["The gradients are for atoms at rest. Vzz is the tensor's principal value of largest size. A coupling is the size of eQVzz/h, for the isotope's tabulated quadrupole moment Q (Stone, IAEA, INDC(NDS)-0833, 2021). A site's number counts its element's sites in the structure's order.", "Our tests had no ²H, and no ¹⁴N in a molecule. Where water or a CH₃, NH₃ or NH₄ group turns, a measured coupling is an average, and can be far smaller.", "The remaining notes are on the crystal's structure and ground state.", "r²SCAN+rVV10 puts Cu's and Ag's filled d levels too high, so such a compound's gap is typically 0.6 to 1.1 eV too narrow, and can close."], "caution": "Some of these results are doubtful; see the notes after them.", "structure": {"cell": {"a": 6.57, "b": 13.083, "c": 8.268}, "sites": [["Ag", "2a", 0, 0.1117, 0.0111], ["C", "2a", 0, 0.3505, 0.5873], ["C", "2a", 0, 0.5426, 0.437], ["C", "2a", 0, 0.8528, 0.9512], ["C", "2a", 0, 0.8768, 0.543], ["C", "4b", 0.1838, 0.3978, 0.5469], ["C", "4b", 0.1804, 0.772, 0.7358], ["C", "4b", 0.1842, 0.4924, 0.4729], ["C", "4b", 0.1831, 0.955, 0.7605], ["O", "2a", 0, 0.1532, 0.5429], ["O", "4b", 0.1851, 0.2202, 0.7744], ["N", "2a", 0, 0.6378, 0.3726], ["N", "2a", 0, 0.7667, 0.8379], ["N", "2a", 0, 0.9522, 0.8634], ["N", "4b", 0.1865, 0.8698, 0.6431], ["H", "2a", 0, 0.8155, 0.4544], ["H", "2a", 0, 0.9507, 0.4822], ["H", "4b", 0.1358, 0.849, 0.0264], ["H", "4b", 0.1312, 0.672, 0.3382], ["H", "4b", 0.1792, 0.7087, 0.6499], ["H", "4b", 0.1872, 0.0272, 0.6947], ["H", "4b", 0.1732, 0.4709, 0.9416], ["H", "4b", 0.1733, 0.6401, 0.0721], ["H", "4b", 0.1842, 0.0524, 0.3389], ["H", "4b", 0.1838, 0.2316, 0.3116], ["S", "2a", 0, 0.2284, 0.6749]], "relaxed_in": "r²SCAN+rVV10", "starting_structure": "a measured one from the Crystallography Open Database"}, "values": {"sites": {"Ag": {"Vzz_1e21_V_per_m2": 10.0, "asymmetry": 0.8}, "C1": {"Vzz_1e21_V_per_m2": -1.5, "asymmetry": 0.79}, "C2": {"Vzz_1e21_V_per_m2": 3.0, "asymmetry": 0.93}, "C3": {"Vzz_1e21_V_per_m2": -3.16, "asymmetry": 0.86}, "C4": {"Vzz_1e21_V_per_m2": -3.09, "asymmetry": 0.81}, "C5": {"Vzz_1e21_V_per_m2": 3.12, "asymmetry": 0.16}, "C6": {"Vzz_1e21_V_per_m2": -2.89, "asymmetry": 0.88}, "C7": {"Vzz_1e21_V_per_m2": 1.55, "asymmetry": 0.45}, "C8": {"Vzz_1e21_V_per_m2": -2.97, "asymmetry": 0.8}, "O1": {"Vzz_1e21_V_per_m2": 12.4, "asymmetry": 0.09, "isotope": "17O", "quadrupole_coupling_size_MHz": 7.68, "highest_NQR_line_MHz": 2.3}, "O2": {"Vzz_1e21_V_per_m2": 12.2, "asymmetry": 0.24, "isotope": "17O", "quadrupole_coupling_size_MHz": 7.55, "highest_NQR_line_MHz": 2.24}, "N1": {"Vzz_1e21_V_per_m2": -8.27, "asymmetry": 0.26, "Vzz_axis": "at 87° to the line to its nearest atom, an H", "isotope": "14N", "quadrupole_coupling_size_MHz": 4.09, "highest_NQR_line_MHz": 3.33}, "N2": {"Vzz_1e21_V_per_m2": -10.4, "asymmetry": 0.0, "Vzz_axis": "at 70° to its shortest bond (to C)", "isotope": "14N", "quadrupole_coupling_size_MHz": 5.12, "highest_NQR_line_MHz": 3.84}, "N3": {"Vzz_1e21_V_per_m2": -7.77, "asymmetry": 0.08, "Vzz_axis": "at 70° to its shortest bond (to C)", "isotope": "14N", "quadrupole_coupling_size_MHz": 3.84, "highest_NQR_line_MHz": 2.96}, "N4": {"Vzz_1e21_V_per_m2": -7.37, "asymmetry": 0.06, "Vzz_axis": "at 69° to its shortest bond (to C)", "isotope": "14N", "quadrupole_coupling_size_MHz": 3.64, "highest_NQR_line_MHz": 2.79}, "H1": {"Vzz_1e21_V_per_m2": 2.72, "asymmetry": 0.04, "isotope": "2H", "quadrupole_coupling_size_MHz": 0.188, "highest_NQR_line_MHz": 0.143}, "H2": {"Vzz_1e21_V_per_m2": 2.72, "asymmetry": 0.06, "isotope": "2H", "quadrupole_coupling_size_MHz": 0.188, "highest_NQR_line_MHz": 0.144}, "H3": {"Vzz_1e21_V_per_m2": 2.63, "asymmetry": 0.06, "isotope": "2H", "quadrupole_coupling_size_MHz": 0.182, "highest_NQR_line_MHz": 0.139}, "H4": {"Vzz_1e21_V_per_m2": 3.39, "asymmetry": 0.18, "isotope": "2H", "quadrupole_coupling_size_MHz": 0.234, "highest_NQR_line_MHz": 0.186}, "H5": {"Vzz_1e21_V_per_m2": 2.66, "asymmetry": 0.04, "isotope": "2H", "quadrupole_coupling_size_MHz": 0.184, "highest_NQR_line_MHz": 0.14}, "H6": {"Vzz_1e21_V_per_m2": 2.6, "asymmetry": 0.06, "isotope": "2H", "quadrupole_coupling_size_MHz": 0.18, "highest_NQR_line_MHz": 0.137}, "H7": {"Vzz_1e21_V_per_m2": 2.92, "asymmetry": 0.09, "isotope": "2H", "quadrupole_coupling_size_MHz": 0.202, "highest_NQR_line_MHz": 0.156}, "H8": {"Vzz_1e21_V_per_m2": 2.89, "asymmetry": 0.07, "isotope": "2H", "quadrupole_coupling_size_MHz": 0.2, "highest_NQR_line_MHz": 0.153}, "H9": {"Vzz_1e21_V_per_m2": 2.65, "asymmetry": 0.05, "isotope": "2H", "quadrupole_coupling_size_MHz": 0.183, "highest_NQR_line_MHz": 0.14}, "H10": {"Vzz_1e21_V_per_m2": 2.63, "asymmetry": 0.05, "isotope": "2H", "quadrupole_coupling_size_MHz": 0.182, "highest_NQR_line_MHz": 0.139}, "S": {"Vzz_1e21_V_per_m2": -1.79, "asymmetry": 0.1, "isotope": "33S", "quadrupole_coupling_size_MHz": 3.0, "highest_NQR_line_MHz": 1.5}}}, "ground_state": {"method": "r²SCAN+rVV10", "program": "dft", "energy_above_hull_meV_per_atom": 224, "magnetic_order": "none"}, "notes_on_the_results": {"notes": ["By Löwdin's projections, N1's p orbital along the axis of Vzz holds 1.70 electrons, and the two across it 1.29 each on average; N2's p orbital along the axis of Vzz holds 1.68 electrons, and the two across it 1.13 each on average; N3's p orbital along the axis of Vzz holds 1.64 electrons, and the two across it 1.16 each on average. These counts move charge from anions to cations, so they compare only between sites with like neighbours, and to about 0.03 electron. In our tests such counts followed large changes of a gradient, but not always those of about 10%.", "Where the asymmetry is near 1, Vzz's sign and axis say little.", "The remaining notes are on the crystal's structure and ground state.", "Its volume ends 5% smaller than in the measured structure from which it began. The calculation leaves out thermal and zero-point expansion."]}, "run_times": {"this_property": ["r²SCAN+rVV10 single point with electric field gradients (80 atoms, 48 k-points): 32 s on 16 vCPUs (AMD EPYC).", "r²SCAN+rVV10 single point (80 atoms, 48 k-points): 46 s on 16 vCPUs (AMD EPYC).", "Together these used 21 vCPU-minutes."]}}